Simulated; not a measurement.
{"formula": "Hf2TiNi2Pd2As4", "space_group": "Pm", "property": "band gap", "method": {"name": "HSE06, without phonons or spin–orbit coupling, but for the values that name the coupling", "program": "dft", "known_error": "In our tests HSE06 closed several narrow gaps, of up to 0.3 eV, and an optical one of 0.75 eV. A zero can also be false where the real crystal has a lower symmetry."}, "caution": "The crystal's structure or ground state is in some doubt; see the notes after the results.", "structure": {"cell": {"a": 6.471, "b": 3.814, "c": 7.305, "beta": 90.11}, "sites": [["Hf", "1a", 0, 0, 0], ["Hf", "1a", 0.495, 0, 0.1503], ["Ti", "1b", 0.5601, 0.5, 0.5238], ["Ni", "1a", 0.4132, 0, 0.7732], ["Ni", "1a", 0.8952, 0, 0.3791], ["Pd", "1b", 0.1847, 0.5, 0.2668], ["Pd", "1b", 0.6723, 0.5, 0.8942], ["As", "1a", 0.2794, 0, 0.4773], ["As", "1a", 0.7991, 0, 0.6842], ["As", "1b", 0.2733, 0.5, 0.9177], ["As", "1b", 0.7859, 0.5, 0.225]], "relaxed_in": "r²SCAN", "starting_structure": "a calculated one from the Open Quantum Materials Database"}, "values": {"band_gap_eV": 0.0, "band_gap_with_spin_orbit_eV": 0.0}, "ground_state": {"method": "r²SCAN", "program": "dft", "energy_above_hull_meV_per_atom": 37, "band_gap_eV": 0.0, "band_gap_with_spin_orbit_eV": 0.0, "magnetic_order": "none"}, "notes_on_the_results": {"notes": ["The valence and conduction bands overlap, by at least 0.22 eV.", "When HSE06 is made self-consistent with spin–orbit coupling, any gap is still under 0.05 eV.", "The remaining notes are on the crystal's structure and ground state.", "The ground state's bands, in r²SCAN, touch or overlap only slightly, and that functional can close a real gap."]}, "run_times": {"this_property": ["HSE06 single point with band energies (11 atoms, 105 k-points, bands at 16 k-points): 70 s on 16 vCPUs (Intel Xeon).", "HSE06+SOC single point with band energies (11 atoms, 105 k-points, bands at 3 k-points): 8.1 min on 32 vCPUs (Intel Xeon).", "Together these used 4.6 vCPU-hours."]}}